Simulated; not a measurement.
{"formula": "Nd3BeCrS7", "space_group": "P6_3", "property": "surface energy and band edges", "of": {"face": "(0 0 0 1)", "terminations": ["S, with 3 Nd at 1.46 Å beneath it as cut", "Be, with Cr at 0.59 Å, 3 S at 0.77 Å and 3 S at 2.07 Å beneath it as cut"]}, "method": {"name": "r²SCAN on a slab", "program": "our DFT code"}, "notes": ["The cut isn't flat, but goes round some atoms.", "The cut breaks 7.1 Nd–S (2.98 to 2.99 Å), 3.5 Cr–S (2.45 Å) and 2.4 Be–S (2.10 Å) bonds per nm², besides 1.2 Cr–Cr (3.03 Å) contacts, for the two new faces together.", "The slab's two sides differ, so its energy and stress are their means, and any pair of numbers is in the order of the terminations.", "The slab is bare and stoichiometric. A learned potential (PET-OMat) chose its cut.", "The remaining notes are on the crystal's structure and ground state.", "Nd is calculated as trivalent, with its 4f electrons held in the core, so their moment and levels are left out. Its PAW file is pslibrary's, regenerated with an added f projector that was set by agreement with VASP.", "r²SCAN can choose the wrong magnetic order, or give one to a crystal that really has none."], "caution": "Some of these results are doubtful; see the notes after them.", "structure": {"cell": {"a": 9.897, "c": 6.065}, "sites": [["Nd", "6c", 0.1518, 0.3926, 0], ["Be", "2b", "1/3", "2/3", 0.4134], ["Cr", "2a", 0, 0, 0.3169], ["S", "2b", "1/3", "2/3", 0.76], ["S", "6c", 0.0873, 0.22, 0.5725], ["S", "6c", 0.1056, 0.5823, 0.2858]], "relaxed_in": "r²SCAN", "starting_structure": "a calculated one from the Materials Project", "slab": {"atoms": 72, "thickness_A": 18.2, "surface_cell": {"a": 9.9, "b": 9.9, "gamma": 120.0}}}, "values": {"mean_surface_energy_J_per_m2": null, "ionisation_energy_eV": null, "electron_affinity_eV": null}, "ground_state": {"method": "r²SCAN", "program": "our DFT code", "energy_above_hull_meV_per_atom": 32, "magnetic_order_without_4f_moments": "antiferromagnetic"}, "notes_on_the_results": {"notes": ["As cut, the slab has an electric field inside, from a polar cut or from charge that passes between its sides, and it wasn't relaxed. Another termination of this face needn't have one. Such a field tilts a slab's levels, and makes its energy depend on its thickness. So its figures are unreliable, and none is given as a value.", "The remaining notes are on the crystal's structure and ground state.", "Without a U, the gap in r²SCAN of a compound with moments on an open d shell can be several times too narrow."], "on_the_method": {"known_error": "None applies, since it gives no value."}}, "run_times": {"this_property": ["The learned potential PET-OMat, first guess at the structure, which DFT may not use (24 atoms): 9 s on 4 vCPUs (AMD EPYC).", "The learned potential PET-OMat, screening and relaxations of candidate slabs, 6 runs: from 55 s (at most 96 atoms, 1 face) to 6.8 min (at most 96 atoms, 13 faces) on 16 vCPUs, summing to 16 min.", "Our DFT code, r²SCAN single point, 19 runs (spin-polarised): from 13 s (24 atoms, 36 k-points) to 6.5 min (120 atoms, 9 k-points, cell with vacuum) on 16 vCPUs (AMD EPYC), summing to 40 min.", "Our DFT code, r²SCAN single point (120 atoms, 25 k-points, spin-polarised, cell with vacuum): 13 min on 32 vCPUs (AMD EPYC).", "Our DFT code, r²SCAN relaxation in a fixed cell, 4 runs (spin-polarised, cell with vacuum): from 62 s (48 atoms, 6 k-points, 6 steps) to 4.0 min (120 atoms, 4 k-points, 6 steps) on 16 vCPUs (AMD EPYC), summing to 10 min.", "Our DFT code, r²SCAN single point with band energies, 3 runs (spin-polarised): from 12 s (24 atoms, 36 k-points, bands at 1 k-point) to 7.4 min (120 atoms, 9 k-points, bands at 14 k-points, cell with vacuum) on 16 vCPUs (AMD EPYC), summing to 11 min.", "Our DFT code, HSE06 single point with band energies (24 atoms, 36 k-points, bands at 1 k-point, spin-polarised): 12 min on 16 vCPUs (AMD EPYC).", "Our DFT code, HSE06 single point (48 atoms, 4 k-points, spin-polarised, cell with vacuum): 58 min on 16 vCPUs (AMD EPYC).", "Our DFT code, HSE06 single point (72 atoms, 4 k-points, spin-polarised, cell with vacuum): 62 min on 32 vCPUs (AMD EPYC).", "Together these used 79 vCPU-hours.", "These runs were for 5 cuts of its faces together."]}}